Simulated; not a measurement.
{"formula": "Zn2P2S6", "space_group": "C2/m", "property": "relaxed structure and ground state", "method": {"name": "PBEsol", "program": "dft", "in_general": "The crystal is relaxed with density functional theory in a plane-wave PAW code, using PBEsol, a GGA functional, with spin. DFT starts from a learned potential's guess (PET-MAD or PET-OMat) where that lies near the starting structure, and from the starting structure too where the guess goes far. A few collinear magnetic orders are tried wherever a moment survives, and the relaxation keeps the starting symmetry unless such an order lowers it. All this is at 0 K, for perfectly ordered crystals, without zero-point energy, spin–orbit coupling, a Hubbard U or long-range dispersion forces."}, "notes": ["Its formula, as written here, counts as 2 formula units."], "structure": {"cell": {"a": 5.909, "b": 10.237, "c": 6.902, "beta": 106.36}, "sites": [["Zn", "4g", 0, 0.167, 0], ["P", "4i", 0.4448, 0, 0.8343], ["S", "4i", 0.2456, 0, 0.2411], ["S", "8j", 0.2469, 0.3329, 0.2411]], "relaxed_in": "PBEsol", "starting_structure": "a calculated one from the Materials Project", "before_relaxation": {"space_group": "C2/m", "cell": {"a": 6.011, "b": 10.41, "c": 7.493, "beta": 105.37}, "sites": [["Zn", "4g", 0, 0.167, 0], ["P", "4i", 0.4493, 0, 0.847], ["S", "4i", 0.245, 0, 0.2236], ["S", "8j", 0.2384, 0.3355, 0.2238]]}}, "values": {"volume_Å3_per_atom": 20.03, "density_g_per_cm3": 3.19, "formation_energy_eV_per_atom": -0.44, "band_gap_eV": 1.98, "least_direct_gap_eV": 2.34, "magnetic_order": "none"}, "notes_on_the_results": {"notes": ["Relaxed Zn₂P₂S₆ (its formula unit is taken as ZnPS₃): space group C2/m, 10 atoms in the primitive cell, 20.03 Å³ per atom, 3.19 g/cm³", "Neighbours: Zn has 6 S (4 at 2.53 and 2 at 2.54 Å) [ZnS₆ octahedron, angles 84 to 96°]. P has 3 S at 2.04 Å and 1 P at 2.20 Å. S1 has 1 P at 2.04 Å and 2 Zn at 2.54 Å. S2 has 1 P at 2.04 Å and 2 Zn at 2.53 Å. The shortest Zn–Zn distance is 3.41 Å.", "The strongest bonds, judged by their lengths, form layers, and the shortest contact between those is P–S at 3.93 Å.", "Formation energy: −0.440 eV per atom, from hcp Zn (space group P6_3/mmc), black P (space group Cmce; measured enthalpies usually start from red P or else from white P, which lies higher) and orthorhombic S₈ (space group Fddd).", "Magnetism: no moments survive from a start with parallel spins.", "Band gap (PBEsol): 1.98 eV, indirect, from a point near k = (0.33, 1, −0.4) to Γ. The least direct gap is 2.34 eV, at a point near k = (0.33, 1, −0.28). Here k is in the reciprocal axes of the conventional cell."]}, "run_times": {"this_calculation": ["PBEsol single point (10 atoms, 48 k-points, spin-polarised): 12 s on 4 vCPUs (AMD EPYC).", "PBEsol relaxation (10 atoms, 48 k-points, 9 steps): 8 s on 4 vCPUs (AMD EPYC).", "PBEsol relaxation (10 atoms, 245 k-points, 2 steps): 8 s on 16 vCPUs (AMD EPYC).", "PBEsol single point with band energies, 4 runs (10 atoms, 48 k-points): from 4 s (bands at 11 k-points) to 8 s (bands at 98 k-points) on 4 vCPUs (AMD EPYC), summing to 23 s.", "Together these used 5.0 vCPU-minutes."]}}